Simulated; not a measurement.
{"molecule": "Ru(PH3)", "what": "The cross section and rate for the ionisation of (phosphine)ruthenium by electrons, with its polarisability, in the gas", "formula": "H3PRu", "ligands": {"PH3": "phosphine"}, "about": "Each species is calculated as one molecule in vacuum, in its lowest form found. Molecules are chosen to fill series, and some have never been made.", "series": ["The ions of M(PH3), in the gas", "The ions of RuL (L neutral), in the gas", "The ions of Ru(CO)ₙ(PH3), in the gas"], "method": {"structure": "The lowest form found of the neutral, a triplet, from starts that the learned potential OrbMol-v2 proposed. It was relaxed in ωB97X-D3(BJ), in PySCF.", "cross_section": "The binary-encounter-Bethe (BEB) model of Kim and Rudd (Phys. Rev. A 50, 3954), a formula with no fitted constant, on the binding and kinetic energies of Hartree–Fock orbitals from PySCF 2.15.1. Those are in def2-TZVP. The level with the largest share (59%) of the orbital that ωB97X-D3(BJ)'s ion lacks is moved to ωB97M-V's vertical ionisation energy, as is any that lies above that, and the others keep Hartree–Fock's energies, which are often too deep. The rates depend strongly on those levels, so they're rougher than the peak. It's the total over all the ions that a collision gives, but leaves out excitation followed by autoionisation. Orbitals of like energies are listed together. Atoms beyond Ne have that basis uncontracted, and SBKJC core potentials, after Huo and Kim (Chem. Phys. Lett. 319, 576). Ionisation from those cores is left out.", "on_G₀W₀'s_levels": "The same sum, on ωB97X-D3(BJ)'s orbitals in that basis, with their binding energies from PySCF's G₀W₀ (density-fitted, by analytic continuation), and with no level moved. Each estimates a band of the photoelectron spectrum, without spin–orbit coupling, though beyond about 20 eV a real band often breaks up into satellites. Levels that DFT puts deeper than 40 eV only keep DFT's energies, and are marked so. A level's make-up is Löwdin's, in the free atoms' orbitals. Each spin has levels of its own, which only roughly stand for the ion's multiplets.", "dipole_and_polarisability": "ωB97M-V without its VV10 term, in PySCF, with all electrons in x2c-TZVPPall and diffuse functions. The polarisability is the electronic part alone, from the dipole in small static fields."}, "checks_against_measurements": ["On 1 measured peak cross section of a transition metal's compound, BEB on Hartree–Fock's levels is off by 0.30 Å² (2.0%), but that is too few to judge. BEB on G₀W₀'s levels is off by 9.7%.", "The rates, and the cross sections away from the peak, aren't checked.", "On 23 measured first photoelectron bands of transition metals' compounds (mostly closed shells), G₀W₀ is off by a mean of 0.25 eV (2.6%) and at most 0.7 eV, which passes the limit of 5% that was set beforehand. Their deeper levels aren't checked.", "On 16 measured polarisabilities (of hydrides, halides, three metallocenes and OsO4), ωB97M-V is off by a mean of 0.31 Å³ (3.6%), which passes the limit of 6% that was set beforehand, as do its trends. It had no case like this one, so this counts as unchecked."], "doubts": ["Some of these results are doubtful; see the notes after them."], "vertical_ionisation_energy_eV": {"ωB97M-V": 6.5, "PBE0-D3(BJ)": 6.31, "r²SCAN-D4": 6.31, "B2GP-PLYP-D3(BJ)": 6.46, "CCSD(T)": 6.49}, "Hartree–Fock_orbitals_[binding_eV,kinetic_eV,electrons]": [[4.8, 9.4, 1, "moved to the ionisation energy"], [9.5, 38.3, 1], [9.8, 60.4, 2], [11.6, 63.1, 2], [12.9, 69.5, 2], [13.1, 22.8, 1], [14.6, 43.3, 1], [15.2, 17.3, 2], [15.3, 19.4, 2], [24.2, 11.0, 2], [56.0, 60.4, 2], [57.3, 59.4, 1], [62.3, 59.6, 3], [84.3, 37.3, 1], [89.1, 36.9, 1]], "BEB_cross_section_Å²": {"8 eV": 0.544, "10 eV": 1.23, "12 eV": 2.06, "15 eV": 3.35, "20 eV": 5.64, "30 eV": 8.38, "50 eV": 10.1, "70 eV": 10.3, "100 eV": 9.73, "200 eV": 7.55, "500 eV": 4.39, "1000 eV": 2.66}, "its_peak": {"eV": 63, "Å²": 10.3}, "BEB_rate_coefficient_for_Maxwellian_electrons_m³_per_s": {"kT = 2 eV": {"with_the_methods'_highest_and_lowest_ionisation_energies": [1.6e-15]}, "kT = 3 eV": {"with_the_methods'_highest_and_lowest_ionisation_energies": [6.9e-15]}, "kT = 5 eV": {"with_the_methods'_highest_and_lowest_ionisation_energies": [2.7e-14]}, "kT = 10 eV": {"with_the_methods'_highest_and_lowest_ionisation_energies": [9.8e-14]}}, "on_G₀W₀'s_levels": {"G₀W₀_levels_[binding_eV,kinetic_eV,electrons,make-up]": [[5.8, 38.5, 1, "55% Ru 4d, 30% Ru 5s"], [7.0, 40.2, 1, "53% Ru 4d, 25% Ru 5s"], [7.2, 57.9, 2, "91% Ru 4d"], [8.2, 60.1, 2, "92% Ru 4d"], [8.9, 66.7, 2, "99% Ru 4d"], [11.3, 27.8, 1, "55% P 3p, 25% Ru 4d"], [11.6, 31.3, 1, "50% P 3p, 33% Ru 4d"], [13.5, 17.0, 2, "47% H 1s, 47% P 3p"], [13.5, 17.4, 2, "47% P 3p, 47% H 1s"], [20.6, 10.8, 2, "56% P 3s, 36% H 1s"], [50.2, 60.1, 3, "100% Ru 4p", "DFT's"], [51.3, 59.5, 1, "99% Ru 4p", "DFT's"], [52.6, 60.2, 2, "100% Ru 4p", "DFT's"], [73.8, 37.3, 1, "98% Ru 4s", "DFT's"], [75.5, 37.3, 1, "98% Ru 4s", "DFT's"]], "BEB_cross_section_Å²": {"8 eV": 0.731, "10 eV": 2.1, "12 eV": 3.49, "15 eV": 5.64, "20 eV": 8.64, "30 eV": 12.1, "50 eV": 14.1, "70 eV": 14.2, "100 eV": 13.3, "200 eV": 10.2, "500 eV": 5.83, "1000 eV": 3.5}, "its_peak": {"eV": 60, "Å²": 14.3}, "BEB_rate_coefficient_for_Maxwellian_electrons_m³_per_s": {"kT = 2 eV": 2.3e-15, "kT = 3 eV": 1e-14, "kT = 5 eV": 4e-14, "kT = 10 eV": 1.4e-13}, "agreement": "Its first level, at 5.85 eV, is 10% below ωB97M-V's vertical ionisation energy. Its peak is 39% above that on Hartree–Fock's levels, and its rate at kT = 3 eV is 62% above theirs."}, "in_ωB97M-V": {"dipole_moment_D": 0.65, "mean_polarisability_Å³": 12.3}, "atoms_in_ωB97X-D3(BJ)_Å": "Ru 0.000 0.000 0.000; P 0.867 -0.562 1.881; H 1.095 -1.922 2.196; H 2.154 -0.104 2.251; H 0.233 -0.228 3.100", "notes_on_the_results": {"doubts": ["Hartree–Fock's electronic state is only partly like DFT's, so the sum on its levels is rougher than usual.", "G₀W₀'s first level is over 10% from ωB97M-V's vertical ionisation energy, so the rates, which depend strongly on the threshold, are rougher than usual.", "One start of Ru(PH3) rearranged or fell apart, and ended 0.2 eV lower in the search's def2-SVP. The values are for the intact form."]}, "run_times": ["ωB97X-D3(BJ) relaxations of a neutral species, with its vibrations, and its single points in four functionals and with spin–orbit coupling, and its ions at that structure, its Hartree–Fock orbitals and its dipole in small fields, in PySCF (5 atoms): 524 s on 4 vCPUs (AMD EPYC).", "ωB97X-D3(BJ) single points of a neutral and its cation, with the neutral's Hartree–Fock orbitals and G0W0 levels, in PySCF (5 atoms): 89 s on 4 vCPUs (Intel Xeon)."]}